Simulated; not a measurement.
{"formula": "CrNb2Te4", "space_group": "C2/m", "property": "electric field gradients and quadrupole couplings", "method": {"name": "r²SCAN", "program": "dft", "known_error": "In our tests on 74 crystals, none a known magnet or with a U, 83 quadrupole couplings lay typically 10% from the measured ones, but small ones can be far off, and in four salts with nearly degenerate d orbitals Fe's Mössbauer splittings were mostly 1.6 to 3 times too large."}, "notes": ["The gradients are for atoms at rest. Vzz is the tensor's principal value of largest size. A coupling is the size of eQVzz/h, for the isotope's tabulated quadrupole moment Q (Stone, IAEA, INDC(NDS)-0833, 2021). A site's number counts its element's sites in the structure's order.", "Spin–orbit coupling is left out, which can move the gradients at and beside Te. In our tests it moved some heavy elements' by next to nothing, and Bi's in Bi₂Se₃ by over half.", "The gradients are those of the magnetic state, whose order, uneven filling of the orbitals or slight distortion can give a site a gradient or an asymmetry that the structure's symmetry forbids. Where it makes a site's atoms differ, the largest is given. An NQR line leaves out the hyperfine field of that order, which would split it.", "The remaining notes are on the crystal's structure and ground state.", "r²SCAN can give a metal moments that are too large, or that the real one lacks, and can choose the wrong order."], "caution": "Some of these results are doubtful; see the notes after them.", "structure": {"cell": {"a": 14.862, "b": 3.741, "c": 6.822, "beta": 115.45}, "sites": [["Cr", "2a", 0, 0, 0], ["Nb", "4i", 0.2558, 0, 0.3279], ["Te", "4i", 0.1007, 0, 0.4479], ["Te", "4i", 0.36, 0, 0.0205]], "relaxed_in": "r²SCAN", "starting_structure": "a calculated one from the Alexandria database"}, "values": {"sites": {"Cr": {"Vzz_1e21_V_per_m2": -3.88, "asymmetry": 0.28, "isotope": "53Cr", "quadrupole_coupling_size_MHz": 14.1, "highest_NQR_line_MHz": 7.12}, "Nb": {"Vzz_1e21_V_per_m2": -3.22, "asymmetry": 0.19, "Vzz_axis": "towards a neighbouring Te", "isotope": "93Nb", "quadrupole_coupling_size_MHz": 24.9, "highest_NQR_line_MHz": 4.14}, "Te1": {"Vzz_1e21_V_per_m2": 4.85, "asymmetry": 0.01}, "Te2": {"Vzz_1e21_V_per_m2": -9.29, "asymmetry": 0.42}}}, "ground_state": {"method": "r²SCAN", "program": "dft", "energy_above_hull_meV_per_atom": 15, "magnetic_order": "antiferromagnetic"}, "notes_on_the_results": {"notes": ["By Löwdin's projections, Nb's d orbitals hold 4.38 electrons, and dxy + dx²−y² − (dxz + dyz)/2 − dz² is −0.24, with z along the axis of Vzz. These counts move charge from anions to cations, so they compare only between sites with like neighbours, and to about 0.03 electron. A positive imbalance makes Vzz more positive, but uneven p orbitals, which aren't counted, often outweigh it.", "At Cr, Te1 and Te2, a coarser mesh of k-points may change the gradient by up to a quarter, or by 0.04 × 10²¹ V/m² where it is small."]}, "run_times": {"this_property": ["r²SCAN single point with electric field gradients, 2 runs (14 atoms, spin-polarised): 38 s (294 k-points) and 79 s (576 k-points) on 16 vCPUs (AMD EPYC).", "r²SCAN single point (14 atoms, 320 k-points, spin-polarised): 50 s on 16 vCPUs (AMD EPYC).", "Together these used 45 vCPU-minutes."]}}